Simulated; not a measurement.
{"material": "amorphous SiO₂/largely crystalline HfO₂ with an oxide layer of 75% Lu and 25% Al", "family": "dipole layers between amorphous silica and largely crystalline hafnia", "design": {"dopant": "Al", "codopant": "Lu", "share": 75}, "added_cations_1e14_per_cm2": {"Al": 1.81, "Lu": 5.44}, "method": "Learned potentials made this structure. NEP89 quenched the two films, and PET-MAD relaxed them, and then, with every mass set to 25 u, melted the middle of the stack at 5000 K, held it at 3200 K for 4.5 ps, cooled it to 1400 K in 9 ps and then to 100 K, and relaxed it. r²SCAN at 500 eV (PAW, Γ point, dipole correction) then relaxed it for up to 12 steps, towards 0.12 eV/Å. Atoms tagged 0 stayed where the potentials put them, and those tagged 2 moved as one body. The undoped stacks' and crystalline oxides' values were calculated beforehand in the DFT code, with the same PAW files. A threshold shift is the vacuum step of a blank, which is the same stack with a layer of HfO₂, less this stack's.", "check_against_measurements": "This method missed its check: for six elements, differences between mean shifts were 0.32 V off, where 0.25 was allowed and predicting no change gives 0.44. That supports a large change's direction, and not its size. The other quantities are unchecked. Measured with Al alone, in other stacks: +40 mV for each 10¹⁴/cm² (Suarez-Segovia et al., IEEE Electron Device Letters), and +0.12 V for 0.56 nm of its oxide (Zheng et al., IEEE Transactions on Electron Devices, 2022). No measured shift was compared for Lu.", "limits": "There is no silicon channel, gate metal or fixed charge, and the layer was put at the interface by hand. The potentials have no explicit long-range electrostatics. PET-MAD's energies favour large dipoles more than r²SCAN's do, so it probably exaggerates differences between layers. The slab's free faces can set its gap. The melt's height is fixed by an assumed volume for each oxide, which the added thickness mostly repeats.", "note": "This is one small glass. Its step scatters from glass to glass by 0.6 to 1.2 V, depending on the layer, so only the mean of many is a prediction. A state's shares are as the DFT code divides it among the atoms, and another division would give other shares.", "zero_of_the_shifts": "The blank only adds HfO₂ to HfO₂, which should shift nothing, yet its vacuum step lies 0.26 ± 0.05 V from that of the stack with no layer, for an unknown cause. So the zero of these shifts is unsure by about that much, and those from the blank were mostly more negative than the measured ones. This layer's mean shift is negative from the blank and positive from the stack with no layer, so the calculation doesn't show which way it moves a threshold.", "threshold_shift_of_all_cells_V": {"mean": -0.116, "standard_error": 0.075, "cells": 128, "mean_from_the_stack_with_no_layer": 0.149}, "r2SCAN": {"vacuum_step_hafnia_less_silica_eV": -1.473, "slab_gap_eV": 3.975, "highest_filled_state_shares": {"Si": 0.01, "O": 0.93, "Hf": 0.02, "Lu": 0.03, "Al": 0.01}, "lowest_empty_state_shares": {"Si": 0.0, "O": 0.4, "Hf": 0.58, "Lu": 0.01, "Al": 0.0}, "threshold_shift_V": -0.44, "largest_force_left_eV_per_angstrom": 0.714, "dopants": {"Al": {"effective_coordination_number": 4.3, "oxygen_bond_angstrom": 1.839, "share_of_its_oxygens_on_Si": 0.67, "share_of_its_oxygens_on_Hf": 0.33}, "Lu": {"effective_coordination_number": 5.41, "oxygen_bond_angstrom": 2.2, "share_of_its_oxygens_on_Si": 0.38, "share_of_its_oxygens_on_Hf": 0.65}}, "Si_O_Si_bridges": 41, "oxygens_on_one_Si": 14, "O_O_bonds": 0}, "structure_from_the_learned_potentials": {"cell_angstrom": [10.5, 10.5, 29.0], "elements": "Si Si O O O O Si Si O Si Si Si O O Si O O O O O Si Si Si O Si Si O O Si Si O Si O O O O O Si Si O O O O O O O O O O O Si O Si O O O Si O O O Si O O O O O O O O Si Si O O O O O O O O Hf Hf O Hf Hf O O Hf O O Hf Hf O O O Hf O O O O O O O Hf O O Hf Hf Hf Hf O O Hf Hf O O O Hf Hf O O O O O O Hf O O Hf Hf O O O O Hf O O Hf O O O Hf O Hf O O O O Lu Lu Al Al O Lu O O O Lu O O Lu O O Lu O", "tags": "01010001011101111101010101100000111011110001101110110101101000011001101012222211222222211221121212121111111222211221222111212212121221111122111111111111111111111111", "positions_angstrom": [[0.085, 1.847, 6.377], [0.938, 7.988, 9.331], [5.733, 1.923, 9.04], [0.557, 4.408, 14.026], [9.48, 2.924, 5.746], [9.494, 8.159, 6.317], [8.336, 3.964, 6.373], [10.232, 7.824, 14.333], [6.788, 7.422, 6.088], [4.167, 3.787, 11.474], [6.966, 1.21, 9.797], [3.075, 1.085, 11.677], [6.843, 3.628, 5.798], [2.953, 4.517, 12.172], [5.085, 9.526, 10.641], [4.334, 2.24, 12.218], [4.708, 8.187, 9.787], [9.982, 7.532, 12.739], [8.656, 5.58, 6.269], [7.429, 10.393, 13.644], [0.212, 9.227, 6.668], [8.606, 2.787, 11.698], [4.4, 2.756, 8.645], [2.784, 0.604, 13.221], [8.275, 7.118, 6.749], [8.714, 7.177, 9.842], [1.016, 8.645, 10.828], [4.267, 8.167, 5.306], [3.259, 9.254, 6.056], [3.869, 7.798, 8.424], [1.657, 8.867, 5.945], [5.261, 3.991, 6.06], [8.347, 4.245, 14.79], [7.706, 6.22, 10.693], [1.361, 7.812, 14.424], [4.216, 2.88, 5.434], [0.774, 2.074, 15.627], [9.786, 4.84, 14.988], [6.008, 9.682, 13.644], [3.751, 3.384, 9.957], [1.594, 2.156, 5.828], [10.28, 0.24, 6.181], [2.362, 7.375, 8.852], [6.416, 10.194, 10.012], [3.265, 0.685, 17.992], [8.092, 7.309, 8.37], [8.346, 1.355, 8.986], [3.805, 0.058, 10.662], [5.563, 4.629, 11.445], [3.715, 9.208, 7.627], [6.973, 5.349, 11.874], [8.876, 8.585, 10.659], [5.203, 6.975, 5.985], [6.702, 6.225, 13.214], [8.313, 3.641, 7.954], [5.402, 9.24, 12.214], [10.126, 8.812, 11.698], [0.012, 2.103, 7.979], [10.299, 6.797, 9.494], [4.516, 6.73, 7.425], [3.172, 1.799, 6.105], [5.078, 5.465, 5.36], [3.427, 1.845, 7.716], [8.023, 4.192, 12.218], [9.535, 3.209, 10.371], [3.462, 0.288, 5.549], [4.916, 3.97, 7.672], [1.771, 1.878, 11.294], [7.31, 1.902, 11.236], [9.313, 2.744, 8.847], [5.647, 6.839, 14.303], [0.502, 9.185, 8.287], [8.529, 0.263, 17.8], [4.488, 4.198, 21.881], [2.011, 2.443, 23.639], [4.82, 5.948, 23.693], [10.07, 2.44, 23.694], [2.011, 5.945, 23.64], [2.859, 2.424, 20.017], [9.841, 5.45, 18.434], [3.377, 9.444, 22.166], [7.26, 9.446, 23.638], [5.965, 7.694, 23.268], [0.714, 4.19, 23.268], [4.488, 0.696, 21.882], [1.96, 7.695, 21.68], [0.713, 7.691, 23.267], [0.42, 0.876, 18.294], [10.138, 10.149, 12.552], [0.716, 0.691, 23.269], [8.628, 9.444, 22.166], [5.396, 2.339, 16.137], [8.467, 5.725, 20.09], [9.74, 0.692, 21.881], [4.557, 2.317, 18.024], [7.21, 7.691, 21.68], [0.166, 3.637, 18.873], [2.011, 9.443, 23.639], [5.396, 4.292, 17.975], [7.262, 5.946, 23.64], [3.037, 2.858, 14.635], [3.21, 9.362, 19.974], [6.956, 4.207, 19.516], [3.725, 7.564, 17.495], [5.824, 2.42, 19.638], [1.69, 7.49, 19.604], [1.926, 4.315, 19.539], [3.376, 5.947, 22.166], [5.963, 0.694, 23.268], [4.819, 9.444, 23.693], [7.258, 2.443, 23.638], [1.947, 0.553, 19.56], [9.942, 9.453, 18.486], [10.071, 5.942, 23.691], [1.96, 4.194, 21.683], [5.997, 6.069, 19.671], [8.627, 2.441, 22.167], [8.627, 5.942, 22.166], [4.817, 2.447, 23.694], [8.214, 9.49, 19.983], [0.577, 9.408, 20.102], [0.5, 5.983, 20.131], [9.738, 4.19, 21.882], [8.368, 2.559, 20.032], [3.377, 2.446, 22.166], [7.21, 0.693, 21.682], [10.266, 4.284, 16.503], [5.962, 4.195, 23.269], [1.912, 3.739, 16.012], [7.208, 4.195, 21.683], [9.211, 7.548, 18.383], [1.96, 0.696, 21.681], [9.738, 7.693, 21.879], [7.527, 7.51, 19.58], [5.885, 0.448, 18.06], [1.32, 5.975, 17.909], [7.365, 0.961, 19.447], [1.207, 8.649, 17.831], [4.489, 7.696, 21.879], [10.07, 9.441, 23.693], [9.78, 2.019, 16.995], [3.132, 6.003, 19.956], [5.239, 6.327, 17.778], [8.902, 1.18, 15.374], [5.16, 0.307, 14.505], [9.46, 2.064, 12.851], [9.55, 9.132, 14.94], [1.96, 7.289, 16.386], [2.333, 6.028, 13.442], [4.038, 1.581, 14.058], [9.128, 0.126, 13.936], [4.182, 6.837, 13.712], [6.952, 0.758, 16.134], [5.792, 6.054, 15.779], [6.086, 8.388, 14.634], [9.8, 6.477, 15.188], [6.829, 4.07, 16.166], [2.858, 3.552, 17.746], [6.224, 8.093, 18.157], [4.428, 9.424, 18.259], [2.588, 5.506, 15.452], [7.76, 2.524, 17.363], [1.039, 2.292, 13.274], [7.841, 5.118, 17.819]]}, "structure_after_r2SCAN": {"cell_angstrom": [10.5, 10.5, 29.0], "elements": "Si Si O O O O Si Si O Si Si Si O O Si O O O O O Si Si Si O Si Si O O Si Si O Si O O O O O Si Si O O O O O O O O O O O Si O Si O O O Si O O O Si O O O O O O O O Si Si O O O O O O O O Hf Hf O Hf Hf O O Hf O O Hf Hf O O O Hf O O O O O O O Hf O O Hf Hf Hf Hf O O Hf Hf O O O Hf Hf O O O O O O Hf O O Hf Hf O O O O Hf O O Hf O O O Hf O Hf O O O O Lu Lu Al Al O Lu O O O Lu O O Lu O O Lu O", "tags": "01010001011101111101010101100000111011110001101110110101101000011001101012222211222222211221121212121111111222211221222111212212121221111122111111111111111111111111", "positions_angstrom": [[0.085, 1.847, 6.377], [0.927, 7.974, 9.312], [5.733, 1.923, 9.04], [0.432, 5.067, 13.255], [9.48, 2.924, 5.746], [9.494, 8.159, 6.317], [8.336, 3.964, 6.373], [10.495, 8.317, 14.222], [6.788, 7.422, 6.088], [4.214, 3.783, 11.379], [6.985, 1.191, 9.774], [3.361, 1.13, 11.969], [6.843, 3.628, 5.798], [2.996, 4.542, 12.105], [5.183, 9.517, 10.697], [4.575, 2.364, 12.177], [4.683, 8.197, 9.832], [9.798, 7.899, 12.809], [8.656, 5.58, 6.269], [7.65, 10.548, 13.712], [0.212, 9.227, 6.668], [8.644, 2.837, 11.635], [4.4, 2.756, 8.645], [3.271, 0.71, 13.517], [8.275, 7.118, 6.749], [8.741, 7.163, 9.814], [0.998, 8.545, 10.846], [4.267, 8.167, 5.306], [3.259, 9.254, 6.056], [3.869, 7.798, 8.424], [1.657, 8.867, 5.945], [5.261, 3.991, 6.06], [8.449, 5.157, 14.402], [7.785, 6.218, 10.715], [1.579, 8.224, 13.909], [4.216, 2.88, 5.434], [1.082, 2.463, 15.342], [9.991, 5.442, 14.54], [6.267, 9.707, 13.702], [3.672, 3.38, 9.906], [1.594, 2.156, 5.828], [10.28, 0.24, 6.181], [2.362, 7.375, 8.852], [6.44, 10.169, 9.916], [3.75, 0.909, 17.393], [8.092, 7.309, 8.37], [8.358, 1.365, 8.956], [3.932, 0.035, 10.898], [5.52, 4.726, 11.133], [3.715, 9.208, 7.627], [6.894, 5.345, 11.767], [8.884, 8.617, 10.522], [5.203, 6.975, 5.985], [6.371, 6.171, 13.056], [8.313, 3.641, 7.954], [5.714, 9.277, 12.236], [10.061, 8.956, 11.592], [0.012, 2.103, 7.979], [10.315, 6.757, 9.454], [4.516, 6.73, 7.425], [3.172, 1.799, 6.105], [5.078, 5.465, 5.36], [3.427, 1.845, 7.716], [7.815, 4.101, 12.183], [9.533, 3.327, 10.322], [3.462, 0.288, 5.549], [4.916, 3.97, 7.672], [2.024, 1.855, 11.538], [7.442, 1.794, 11.23], [9.313, 2.744, 8.847], [5.622, 6.942, 14.266], [0.502, 9.185, 8.287], [9.009, 0.524, 17.317], [5.209, 4.288, 21.321], [2.732, 2.533, 23.079], [5.541, 6.038, 23.133], [10.791, 2.531, 23.134], [2.732, 6.036, 23.08], [3.56, 2.521, 19.447], [10.375, 5.837, 17.733], [4.098, 9.535, 21.606], [7.981, 9.537, 23.078], [6.686, 7.784, 22.708], [1.434, 4.28, 22.708], [5.208, 0.786, 21.322], [2.681, 7.786, 21.12], [1.434, 7.782, 22.707], [0.916, 1.068, 17.889], [10.099, 10.392, 12.214], [1.437, 0.781, 22.709], [9.349, 9.534, 21.606], [5.714, 2.524, 15.666], [9.194, 5.821, 19.522], [10.461, 0.783, 21.321], [5.041, 2.52, 17.864], [7.931, 7.782, 21.12], [0.827, 3.825, 18.042], [2.732, 9.533, 23.079], [5.991, 4.372, 17.709], [7.983, 6.037, 23.08], [3.357, 3.149, 14.603], [3.854, 9.516, 19.334], [7.698, 4.26, 18.97], [3.97, 7.701, 17.329], [6.445, 2.547, 19.361], [2.403, 7.765, 18.872], [2.42, 4.543, 19.045], [4.097, 6.038, 21.606], [6.684, 0.784, 22.708], [5.54, 9.534, 23.133], [7.979, 2.533, 23.078], [2.522, 0.651, 19.003], [10.476, 9.664, 17.86], [10.792, 6.032, 23.131], [2.681, 4.285, 21.123], [6.652, 6.075, 19.428], [9.348, 2.531, 21.607], [9.348, 6.032, 21.606], [5.538, 2.538, 23.134], [8.831, 9.586, 19.428], [1.229, 9.469, 19.454], [1.212, 6.181, 19.478], [10.459, 4.28, 21.322], [9.106, 2.6, 19.493], [4.098, 2.537, 21.606], [7.931, 0.784, 21.122], [10.498, 4.626, 15.915], [6.683, 4.286, 22.709], [2.209, 4.081, 15.928], [7.928, 4.286, 21.123], [9.737, 7.771, 17.823], [2.681, 0.787, 21.121], [10.459, 7.783, 21.319], [8.057, 7.563, 19.006], [6.364, 0.651, 17.728], [1.917, 6.121, 17.231], [7.918, 1.062, 19.03], [1.673, 8.823, 17.12], [5.21, 7.786, 21.319], [10.791, 9.532, 23.133], [10.168, 2.318, 16.71], [3.88, 6.085, 19.352], [5.394, 6.314, 17.877], [9.126, 1.751, 15.041], [5.414, 0.177, 14.762], [9.701, 2.284, 12.71], [10.005, 9.704, 14.851], [2.602, 7.507, 15.65], [2.284, 6.375, 12.85], [4.419, 1.763, 14.43], [9.396, 0.587, 13.669], [4.1, 7.304, 13.884], [7.334, 1.039, 15.792], [5.704, 6.088, 15.679], [6.425, 8.335, 14.569], [10.247, 6.981, 15.167], [7.132, 4.405, 15.776], [3.554, 3.988, 17.415], [6.505, 8.115, 17.877], [4.944, 9.601, 17.428], [2.415, 5.62, 14.758], [8.141, 2.945, 17.158], [1.358, 2.949, 13.125], [8.299, 5.534, 17.344]]}, "run_times": ["melt and quench of 2 cells with the learned potential PET-MAD, 64 runs (164 atoms): 2,341 to 5,345 s each on 4 vCPUs (AMD EPYC, Intel Xeon).", "r²SCAN relaxation, 128 runs (164 atoms): 129 to 1,800 s each on 16 vCPUs (AMD EPYC, Intel Xeon).", "HSE06 single point, 4 runs (164 atoms): 453 to 1,175 s each on 16 vCPUs (AMD EPYC, Intel Xeon)."]}